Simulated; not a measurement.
{"formula": "LiCa2AcSe4", "space_group": "P2/m", "property": "band gap", "method": {"name": "HSE06, without phonons or spin–orbit coupling, but for the values that name the coupling", "program": "dft", "known_error": "In our tests on 150 semiconductors to which it gave 1 to 4 eV, HSE06 missed the measured gap by 0.3 eV on average, and was up to about 1 eV too narrow in ionic ones."}, "notes": ["The change that spin–orbit coupling makes to the gap is from HSE06 made self-consistent with it.", "In our tests on 16 gaps under 4 eV, HSE06 with the coupling was 0.2 eV narrower than measured on average, and it can be 1 eV narrower in an ionic crystal."], "values": {"band_gap_eV": 2.32, "gap_type": "direct", "valence_top_at": "Γ", "conduction_bottom_at": "Γ", "least_direct_gap_eV": 2.32, "band_gap_with_spin_orbit_eV": 2.22, "least_direct_gap_with_spin_orbit_eV": 2.22}, "structure": {"cell": {"a": 7.22, "b": 4.297, "c": 7.389, "beta": 108.92}, "sites": [["Li", "1a", 0, 0, 0], ["Ca", "1f", 0, 0.5, 0.5], ["Ca", "1g", 0.5, 0, 0.5], ["Ac", "1e", 0.5, 0.5, 0], ["Se", "2m", 0.2379, 0, 0.7423], ["Se", "2n", 0.2479, 0.5, 0.258]], "relaxed_in": "r²SCAN+rVV10", "starting_structure": "a calculated one from the Alexandria database"}, "ground_state": {"method": "r²SCAN+rVV10", "program": "dft", "energy_above_hull_meV_per_atom": 66, "band_gap_eV": 1.88, "band_gap_with_spin_orbit_eV": 1.79, "magnetic_order": "none"}, "run_times": {"this_property": ["HSE06 single point with band energies (8 atoms, 48 k-points, bands at 3 k-points): 28 s on 16 vCPUs (Intel Xeon).", "HSE06 single point (8 atoms, 16 k-points): 22 s on 16 vCPUs (Intel Xeon).", "HSE06+SOC single point (8 atoms, 16 k-points): 2.0 min on 32 vCPUs (Intel Xeon).", "Together these used 78 vCPU-minutes."]}}